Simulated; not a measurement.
{"formula": "Li4CrW3O12", "space_group": "P1", "property": "magnetic ground state among collinear orders", "method": {"name": "r²SCAN+U (U = 1 eV on Cr and 3 eV on W)", "program": "dft", "known_error": "On oxides and halides with a U in our tests, it told rightly whether a magnet has a net moment or is an antiferromagnet in 158 of 184, missed measured ordered moments by 0.3 μB on average, and gave an order to 10 of 11 that really have none. Its competing phases and elements may have used any of our builds. Put on one zero, their energies agreed within 0.13 meV per atom in nine of ten, but about one magnetic run in fifty ended in another state."}, "notes": ["The moments are spins alone, and a site's is that within a sphere whose radius is about 0.4 of its atom's shortest bond. That holds only a third to three quarters of a 4d or 5d ion's spin.", "A label such as W3 counts that element's sites, in the structure's order.", "The values with spin–orbit coupling rest on a further run, with no atom moved and the spins started along c. All the others leave it out.", "The gap in r²SCAN+U may be too narrow, but a U on Mo or W can also open a gap in a crystal that is really a metal.", "The magnetic orders were compared without spin–orbit coupling, which is strong on W, and can change which is lowest."], "caution": "Some of these results are doubtful; see the notes after them.", "values": {"magnetic_order": "antiferromagnetic", "kind_of_order_is_decided_in_this_method": true, "net_moment_μB_per_formula_unit": 0.0, "site_moments_μB": {"Cr": [2.38, -2.38], "W3": [0.4, -0.4], "O7": [0.03, -0.03]}, "with_spin_orbit": {"sizes_of_spin_moments_μB": {"Cr": 2.38, "W": {"from": 0.01, "to": 0.39}}}, "without_it_on_the_same_k_points": {"sizes_of_spin_moments_μB": {"Cr": 2.38, "W": {"from": 0.01, "to": 0.4}}}, "list_of_orders": [{"order": "the ground state's order (spins opposed in none of the Cr–W3 pairs at 3.71 Å, none of the Cr–Cr pairs at 5.05 Å, all at 5.38 Å, 1/4 of the Cr–W3 pairs at 6.26 Å and none at 6.30 Å)", "energy_meV_per_magnetic_atom": -12.6}, {"order": "spins opposed in none of the Cr–W3 pairs at 3.71 Å, all of the Cr–Cr pairs at 5.05 Å, all at 5.38 Å, all of the Cr–W3 pairs at 6.26 Å and all at 6.30 Å", "energy_meV_per_magnetic_atom": -11.7}, {"order": "spins opposed in half of the Cr–W3 pairs at 3.71 Å, none of the Cr–Cr pairs at 5.05 Å, all at 5.38 Å, 3/4 of the Cr–W3 pairs at 6.26 Å and none at 6.30 Å", "energy_meV_per_magnetic_atom": -9.9}, {"order": "spins opposed in all of the Cr–W3 pairs at 3.71 Å, none of the Cr–Cr pairs at 5.05 Å, all at 5.38 Å, 3/4 of the Cr–W3 pairs at 6.26 Å and all at 6.30 Å", "energy_meV_per_magnetic_atom": -6.1}, {"order": "parallel spins", "energy_meV_per_magnetic_atom": 0}]}, "structure": {"cell": {"a": 5.05, "b": 5.383, "c": 7.423, "alpha": 94.54, "beta": 90.29, "gamma": 90.03}, "sites": [["Li", "1a", 0, 0, 0], ["Li", "1a", 0.004, 0.106, 0.4177], ["Li", "1a", 0.4893, 0.4645, 0.0068], ["Li", "1a", 0.5122, 0.4678, 0.481], ["Cr", "1a", 0.5026, 0.0542, 0.1987], ["W", "1a", -0.0092, 0.5546, 0.7229], ["W", "1a", 0.0128, 0.5638, 0.2233], ["W", "1a", 0.4998, 0.0462, 0.6989], ["O", "1a", 0.1323, 0.5558, 0.4557], ["O", "1a", 0.1781, 0.8592, 0.762], ["O", "1a", 0.1914, 0.2624, 0.1413], ["O", "1a", 0.298, 0.7454, 0.1364], ["O", "1a", 0.3015, 0.3733, 0.7626], ["O", "1a", 0.3882, 0.0716, 0.4578], ["O", "1a", 0.6154, 0.0669, 0.9398], ["O", "1a", 0.6925, 0.7317, 0.6353], ["O", "1a", 0.7047, 0.369, 0.2567], ["O", "1a", 0.8178, 0.2559, 0.6306], ["O", "1a", 0.8198, 0.8625, 0.2517], ["O", "1a", 0.867, 0.5598, 0.9515]], "relaxed_in": "r²SCAN+U (U = 1 eV on Cr and 3 eV on W)", "starting_structure": "a calculated one from the Alexandria database"}, "ground_state": {"method": "r²SCAN+U", "program": "dft", "energy_above_hull_meV_per_atom": 35}, "notes_on_the_results": {"notes": ["By their coarse meshes of k-points, the list's energies can be several meV off.", "Learned potentials relaxed some other structures of this formula and put them higher, and DFT didn't calculate them, so one may still be lower.", "Spins are parallel out to 5.05 Å, and opposed in all of the Cr–Cr pairs at 5.38 Å and in all of the W3–W3 pairs at 5.38 Å. The spins form alternating (010) layers, 5.4 Å apart. The pairs that O bridges at over 140° are Cr–O–W at 3.71 Å (145°), all parallel.", "This is the lowest state found from 17 collinear starts. The list's distances and energies, per magnetic atom, are from rougher runs with fewer k-points, on the structure relaxed from parallel spins. With the two compared states relaxed and with the full k-points, this state lies 12.9 meV per magnetic atom below parallel spins. The list leaves out further states, from −9.7 up. The atoms that count as magnetic here are all of the Cr and 1/3 of the W.", "The electrons with a U may settle in several states, and this is the lowest that a search found in this cell."]}}